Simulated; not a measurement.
{"formula": "Na2B8O13", "space_group": "P2_1/c", "property": "relaxed structure and ground state", "method": {"name": "PBE", "program": "VASP 6.6.1", "in_general": "The crystal is relaxed with density functional theory in VASP, a plane-wave PAW code, using PBE, a GGA functional, with spin. DFT starts from a learned potential's guess (PET-MAD or PET-OMat) where that lies near the starting structure, and from the starting structure too where the guess goes far. A few collinear magnetic orders are tried wherever a moment survives, and the relaxation keeps the starting symmetry unless such an order lowers it. All this is at 0 K, for perfectly ordered crystals, without zero-point energy, spin–orbit coupling, a Hubbard U or long-range dispersion forces. VASP gives the energies, forces and stresses, and our own optimiser moves the atoms and the cell, with the stress corrected for the finite cutoff."}, "structure": {"cell": {"a": 8.644, "b": 18.086, "c": 6.636, "beta": 93.98}, "sites": [["Na", "4e", 0.0553, 0.1403, 0.431], ["Na", "4e", 0.4073, 0.6012, 0.4594], ["B", "4e", 0.0051, 0.674, 0.508], ["B", "4e", 0.1962, 0.0807, 0.9511], ["B", "4e", 0.2032, 0.0111, 0.6048], ["B", "4e", 0.2517, 0.2133, 0.9299], ["B", "4e", 0.2546, 0.5076, 0.7518], ["B", "4e", 0.2462, 0.7449, 0.9807], ["B", "4e", 0.3082, 0.6095, 0.9984], ["B", "4e", 0.4903, 0.2056, 0.4506], ["O", "4e", 0.05, 0.1058, 0.0372], ["O", "4e", 0.0908, 0.228, 0.9157], ["O", "4e", 0.1597, 0.0635, 0.7359], ["O", "4e", 0.1545, 0.6925, 0.4661], ["O", "4e", 0.1864, 0.0331, 0.4003], ["O", "4e", 0.195, 0.6743, 0.9816], ["O", "4e", 0.2548, 0.5585, 0.1518], ["O", "4e", 0.2695, 0.019, 0.0616], ["O", "4e", 0.3099, 0.1448, 0.9563], ["O", "4e", 0.335, 0.2219, 0.4159], ["O", "4e", 0.3162, 0.5759, 0.7984], ["O", "4e", 0.4047, 0.7381, 0.4923], ["O", "4e", 0.4629, 0.6354, 0.0736]], "relaxed_in": "PBE", "starting_structure": "a measured one from the Crystallography Open Database", "before_relaxation": {"space_group": "P2_1/c", "cell": {"a": 8.429, "b": 17.796, "c": 6.542, "beta": 96.49}, "sites": [["Na", "4e", 0.0367, 0.1374, 0.4181], ["Na", "4e", 0.4234, 0.5994, 0.459], ["B", "4e", 0.0231, 0.6733, 0.5148], ["B", "4e", 0.1859, 0.0818, 0.9384], ["B", "4e", 0.199, 0.0115, 0.5938], ["B", "4e", 0.2327, 0.216, 0.9183], ["B", "4e", 0.2561, 0.5058, 0.7429], ["B", "4e", 0.2626, 0.7448, 0.9731], ["B", "4e", 0.3181, 0.6079, 0.9918], ["B", "4e", 0.4724, 0.2023, 0.4463], ["O", "4e", 0.0363, 0.1046, 0.0232], ["O", "4e", 0.0693, 0.2287, 0.9068], ["O", "4e", 0.1474, 0.0622, 0.7236], ["O", "4e", 0.171, 0.691, 0.4608], ["O", "4e", 0.1824, 0.0334, 0.3888], ["O", "4e", 0.2062, 0.6745, 0.969], ["O", "4e", 0.2563, 0.5578, 0.1435], ["O", "4e", 0.2702, 0.0218, 0.0526], ["O", "4e", 0.2964, 0.148, 0.9417], ["O", "4e", 0.3143, 0.2179, 0.403], ["O", "4e", 0.3257, 0.573, 0.7921], ["O", "4e", 0.4237, 0.7405, 0.4891], ["O", "4e", 0.4761, 0.6324, 0.0766]]}}, "values": {"volume_Å3_per_atom": 11.25, "density_g_per_cm3": 2.18, "formation_energy_eV_per_atom": -2.401, "band_gap_eV": 5.42, "least_direct_gap_eV": 5.42, "magnetic_order": "none"}, "measured": ["The calculation began from the structure of COD 8103738 (Zeitschrift fuer Kristallographie (149,1979-) 217 444 2002)."], "notes_on_the_results": {"notes": ["Relaxed Na₂B₈O₁₃: space group P2_1/c, 92 atoms in the primitive cell, 11.25 Å³ per atom, 2.18 g/cm³", "Neighbours: Na1 has 7 O at 2.26 to 3.08 Å [1 more O at 3.23 Å]. Na2 has 8 O (7 at 2.48 to 2.74 and 1 at 3.18 Å) [2 more O at 3.79 to 3.90 Å]. B1, B3, B4, B5, B6 and B8 have 3 O at 1.34 to 1.41 Å. B2 and B7 have 4 O at 1.46 to 1.53 Å. O1, O2, O3, O11 and O12 have 2 B at 1.35 to 1.49 Å (117 to 136° apart) and 1 Na at 2.40 to 2.68 Å. O4, O10 and O13 have 2 B at 1.35 to 1.47 Å (122 to 136° apart) and 1 Na at 2.71 to 2.84 Å. O5 has 2 B at 1.39 and 1.41 Å (121° apart) and 1 Na at 2.26 Å. O6 and O9 have 2 B (1 at 1.34 to 1.35 and 1 at 1.52 to 1.53 Å) (118 to 121° apart) and 1 Na at 2.36 to 2.59 Å. O7 and O8 have 2 B at 1.36 to 1.47 Å (122 to 132° apart) and 2 Na (1 at 2.48 to 2.59 and 1 at 3.08 to 3.18 Å). The shortest Na–B distance is 2.87 Å.", "Formation energy: −2.401 eV per atom, from bcc Na (space group Im-3m), α-rhombohedral B (space group R-3m) and O₂ molecules.", "Magnetism: no moments survive from a start with parallel spins.", "Band gap (PBE): 5.42 eV, direct, at Γ."]}, "run_times": {"this_calculation": ["The learned potential PET-MAD, first guess at the structure, which DFT may not use (92 atoms): 47 s on 4 vCPUs (AMD EPYC).", "VASP, PBE single point, 2 runs (92 atoms): 8.6 min (6 k-points, spin-polarised, light settings) and 14 min (20 k-points) on 32 vCPUs (AMD EPYC).", "The learned potential PET-OMat, finite-difference Hessian to precondition DFT's relaxation (92 atoms): 58 s on 4 vCPUs (AMD EPYC).", "VASP, PBE relaxation (92 atoms, 6 k-points, 11 steps): 52 min on 32 vCPUs (AMD EPYC).", "VASP, PBE single point with band energies (92 atoms, 12 k-points, bands at 39 k-points): 31 min on 32 vCPUs (AMD EPYC).", "Together these used 57 vCPU-hours."]}}